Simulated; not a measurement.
{"formula": "K3MoO(SH)S3", "space_group": "Pmn2_1", "property": "band gap under pressure", "method": {"name": "r²SCAN+rVV10, from cells of slightly less and more volume with the shape and atoms relaxed, at 0 K", "program": "dft", "known_error": "In our tests of r²SCAN on nine mostly stiff crystals without moments, the gap's dE/d ln V was on average 1.0 eV from the measured one and its dE/dP 7 meV per GPa, though a soft crystal's error per GPa can be many times that."}, "notes": ["The remaining notes are on the crystal's structure and ground state.", "The gap in r²SCAN+rVV10 is typically 20 to 30% too narrow, by our tests."], "values": {"gap_slope_with_pressure_meV_per_GPa": -54.4, "gap_slope_with_log_volume_eV": 1.17, "least_direct_gap_slope_with_log_volume_eV": 1.17, "hydrostatic_bulk_modulus_GPa": 21.5}, "structure": {"cell": {"a": 9.506, "b": 6.329, "c": 8.021}, "sites": [["K", "2a", 0, 0.0014, 0], ["K", "4b", 0.229, 0.6087, 0.2578], ["Mo", "2a", 0, 0.9964, 0.5101], ["O", "2a", 0, 0.8694, 0.3184], ["H", "2a", 0, 0.593, 0.8258], ["S", "2a", 0, 0.3423, 0.4796], ["S", "2a", 0, 0.4985, 0.9764], ["S", "4b", 0.1883, 0.8993, 0.6515]], "relaxed_in": "r²SCAN+rVV10", "starting_structure": "a calculated one from the Materials Project"}, "ground_state": {"method": "r²SCAN+rVV10", "program": "dft", "energy_above_hull_meV_per_atom": 0, "band_gap_eV": 2.11, "magnetic_order": "none"}, "notes_on_the_results": {"notes": ["With 2% less and more volume (steps of 0.02 in ln V), and the shape and atoms relaxed, the pressure changes by +0.45 and −0.41 GPa, which is a bulk modulus of 21.5 GPa. Each 1% of volume changes a by 0.32%, b by 0.33% and c by 0.35%.", "The r²SCAN+rVV10 gap changes by −24 meV when squeezed and by +23 meV when stretched, so dE/d ln V is 1.17 eV and dE/dP is −54.4 meV per GPa.", "The gap stays direct, so the least direct gap has nearly the same slope."]}, "run_times": {"this_property": ["r²SCAN+rVV10 relaxation in a fixed cell, 6 runs (20 atoms, 72 k-points): from 13 s (1 step) to 41 s (4 steps) on 16 vCPUs, summing to 2.9 min.", "r²SCAN+rVV10 single point with band energies, 3 runs (20 atoms, 24 k-points, bands at 54 k-points): 16 to 40 s each on 16 vCPUs, summing to 73 s.", "Together these used 66 vCPU-minutes."]}}